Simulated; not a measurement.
{"formula": "Mn6GaGe", "space_group": "P-6m2", "property": "magnetic moments under pressure", "method": {"name": "r²SCAN, from cells of slightly less and more volume with the shape and atoms relaxed, at 0 K", "program": "dft", "known_error": "In our tests of r²SCAN on three strongly magnetic metals, the net moment's fall with pressure was within 12% of the measured one in two of them, but three times too small in YFe₂, and in 29 crystals whose d ln m/d ln V was 1 or more, another meta-GGA found no magnetic order in half, and typically differed by a factor of two in the rest."}, "notes": ["r²SCAN can give V, Cr or Mn moments that are too large, or that the real metal lacks, and may then make it far too soft. In one test, on ten metals in which a third or more of the atoms were of those elements and had at least 1 μB, three bulk moduli were 24 to 43% below the measured ones, and the rest within 18%.", "The remaining notes are on the crystal's structure and ground state.", "r²SCAN can give a metal moments that are too large, or that the real one lacks, and can choose the wrong order.", "r²SCAN's large moments on Mn made several metals' volumes over 5% too large in our tests."], "caution": "Some of these results are doubtful; see the notes after them.", "structure": {"cell": {"a": 5.385, "c": 4.401}, "sites": [["Mn", "3j", 0.5006, 0.4994, 0], ["Mn", "3k", 0.8337, 0.1663, 0.5], ["Ga", "1a", 0, 0, 0], ["Ge", "1d", "1/3", "2/3", 0.5]], "relaxed_in": "r²SCAN", "starting_structure": "a calculated one from the Materials Project"}, "values": {"log_moment_slope_with_log_volume": 1.2, "hydrostatic_bulk_modulus_GPa": 63.9}, "ground_state": {"method": "r²SCAN", "program": "dft", "energy_above_hull_meV_per_atom": 31, "magnetic_order": "ferrimagnetic"}, "notes_on_the_results": {"notes": ["With 2% less and more volume (steps of 0.02 in ln V), and the shape and atoms relaxed, in the same magnetic order, the pressure changes by +1.64 and −0.92 GPa, which is a bulk modulus of 63.9 GPa. Each 1% of volume changes a by 0.38% and c by 0.23%.", "The integral of the spin density's size, which is 2.73 μB per atom, changes by −2.11% when squeezed and by +2.67% when stretched, so d ln m/d ln V is 1.20. The net moment changes by −0.180 and +0.371 μB per formula unit.", "Its elastic constants give a hydrostatic bulk modulus of 68.1 GPa instead, so the modulus and any slopes are rough.", "The remaining notes are on the crystal's structure and ground state.", "A non-collinear magnetic order, of which none was calculated, is likely to be lower.", "In its magnetic order, a distortion strains the crystal by up to 0.5% and shifts atoms by up to 0.09 Å, which is averaged out in the structure that is given."]}, "run_times": {"this_property": ["r²SCAN relaxation in a fixed cell, 8 runs (8 atoms, 891 k-points, spin-polarised): from 32 s (2 steps) to 51 s (4 steps) on 16 vCPUs (AMD EPYC), summing to 5.6 min."]}}